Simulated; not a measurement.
{"formula": "Ba3Ga2Se6", "space_group": "C2/c", "property": "electric field gradients and quadrupole couplings", "method": {"name": "r²SCAN+rVV10", "program": "dft", "known_error": "In our tests on 74 crystals, 83 quadrupole couplings of various elements lay typically 10% from the measured ones, and within 25% four times in five, though small ones can be far off."}, "notes": ["The gradients are for atoms at rest. Vzz is the tensor's principal value of largest size. A coupling is the size of eQVzz/h, for the isotope's tabulated quadrupole moment Q (Stone, IAEA, INDC(NDS)-0833, 2021). A site's number counts its element's sites in the structure's order.", "The remaining notes are on the crystal's structure and ground state.", "The gap in r²SCAN+rVV10 is typically 20 to 30% too narrow, by our tests."], "caution": "Some of these results are doubtful; see the notes after them.", "values": {"sites": {"Ba1": {"Vzz_1e21_V_per_m2": 7.25, "asymmetry": 0.95, "isotope": "137Ba", "quadrupole_coupling_size_MHz": 41.4, "highest_NQR_line_MHz": 23.6}, "Ba2": {"Vzz_1e21_V_per_m2": 6.63, "asymmetry": 0.59, "isotope": "137Ba", "quadrupole_coupling_size_MHz": 37.8, "highest_NQR_line_MHz": 20.0}, "Ga": {"Vzz_1e21_V_per_m2": 4.62, "asymmetry": 0.95, "Vzz_axis": "at 79° to its shortest bond (to Se)", "isotope": "69Ga", "quadrupole_coupling_size_MHz": 19.1, "highest_NQR_line_MHz": 10.9}, "Se1": {"Vzz_1e21_V_per_m2": 22.7, "asymmetry": 0.27}, "Se2": {"Vzz_1e21_V_per_m2": 23.4, "asymmetry": 0.04}, "Se3": {"Vzz_1e21_V_per_m2": -18.3, "asymmetry": 0.2}}}, "structure": {"cell": {"a": 9.421, "b": 14.909, "c": 9.4, "beta": 91.62}, "sites": [["Ba", "4e", 0, 0.0368, 0.25], ["Ba", "8f", 0.0918, 0.3594, 0.0126], ["Ga", "8f", 0.1829, 0.1608, 0.5669], ["Se", "8f", 0.0659, 0.1397, 0.9557], ["Se", "8f", 0.178, 0.4559, 0.3309], ["Se", "8f", 0.2242, 0.3075, 0.6732]], "relaxed_in": "r²SCAN+rVV10", "starting_structure": "a guess, made by putting other elements into another crystal's structure, and relaxing or resizing it with learned potentials"}, "ground_state": {"method": "r²SCAN+rVV10", "program": "dft", "energy_above_hull_meV_per_atom": 10, "magnetic_order": "none"}, "notes_on_the_results": {"notes": ["By Löwdin's projections, Ga's p orbital along the axis of Vzz holds 0.57 electrons, and the two across it 0.61 each on average. These counts move charge from anions to cations, so they compare only between sites with like neighbours, and to about 0.03 electron. In our tests an imbalance of under 0.2 electron followed the gradient poorly.", "Where the asymmetry is near 1, Vzz's sign and axis say little."]}, "run_times": {"this_property": ["r²SCAN+rVV10 single point with electric field gradients (22 atoms, 63 k-points): 24 s on 16 vCPUs (AMD EPYC).", "r²SCAN+rVV10 single point (22 atoms, 63 k-points): 32 s on 16 vCPUs (AMD EPYC).", "Together these used 15 vCPU-minutes."]}}